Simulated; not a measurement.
{"formula": "V5Zn2Ga2", "space_group": "C2/m", "property": "relaxed structure and formation energy", "method": {"name": "r²SCAN", "program": "dft", "known_error": "On magnetic metals in our tests, it missed measured formation enthalpies by 0.08 eV per atom and volumes by 2% on average. Its competing phases and elements may have used any of our builds. Put on one zero, their energies agreed within 0.13 meV per atom in nine of ten, but about one magnetic run in fifty ended in another state."}, "notes": ["A learned potential took the relaxation's first steps, and DFT finished it. No distortion of lower symmetry was looked for, except any that an order of spins or orbitals brings, so the crystal may be unstable against one.", "The hull is built from a list of measured and predicted phases of these elements, in the same method. Most of those were relaxed by a learned potential and then loosely by DFT, which in a few left the potential's cell as it was.", "In our tests the cohesive energies of 22 transition metals missed by 0.4 eV per atom on average, and a compound carries its elements' errors in proportion.", "The states at the Fermi level are averaged over about 0.1 eV.", "A label such as V1 counts that element's sites, in the structure's order.", "The formation energy is relative to bcc V, hcp Zn and α-Ga.", "Our list of phases has no other structure of this formula, so none was compared.", "r²SCAN can give a metal moments that are too large, or that the real one lacks, and can choose the wrong order."], "values": {"formation_energy_eV_per_atom": -0.14, "energy_above_hull_meV_per_atom": 91, "cohesive_energy_eV_per_atom": 3.69, "band_gap_eV": 0.0, "states_at_fermi_level_per_eV_per_atom": 0.62, "unenhanced_sommerfeld_coefficient_mJ_per_K2_per_mol_of_atoms": 1.45, "density_g_per_cm3": 6.86, "volume_Å3_per_atom": 14.11, "magnetic_order": "antiferromagnetic", "kind_of_order_is_decided_in_this_method": true, "net_moment_μB_per_formula_unit": 0.0, "dimensions_of_bonding": 3, "is_polar": false, "nearest_neighbours_Å": {"V–V": 2.53, "V–Ga": 2.55, "Zn–Ga": 2.6, "V–Zn": 2.62}, "neighbours": {"V1": "2 Zn at 2.62 Å, 8 V (6 at 2.69 and 2 at 3.15 Å) and 4 Ga at 2.82 Å", "V2": "7 V (4 at 2.53 to 2.69 and 3 at 3.07 to 3.15 Å), 3 Ga (2 at 2.56 and 1 at 3.00 Å) and 4 Zn (1 at 2.64, 2 at 2.94 and 1 at 3.15 Å)", "V3": "7 V (5 at 2.53 to 2.70 and 2 at 3.07 Å), 3 Ga (1 at 2.55, 1 at 2.58 and 1 at 2.94 Å) and 3 Zn (1 at 2.63 and 2 at 2.90 Å)", "Zn": "3 Ga (1 at 2.60 and 2 at 2.67 Å), 7 V at 2.62 to 2.94 Å and 2 Zn at 2.81 Å", "Ga": "8 V at 2.55 to 3.00 Å and 3 Zn (1 at 2.60 and 2 at 2.67 Å)"}, "shortest_distances_of_other_pairs_Å": {"Ga–Ga": 3.3}, "lowest_mixture_of_other_formulas": [{"formula": "V3Ga", "space_group": "Fm-3m", "share_of_atoms": 0.518, "formation_energy_eV_per_atom": -0.278, "structure_is_from": "our own calculations"}, {"formula": "VZn3", "space_group": "Pm-3m", "share_of_atoms": 0.296, "formation_energy_eV_per_atom": -0.106, "structure_is_from": "the Materials Project"}, {"formula": "VGa", "space_group": "P4/mmm", "share_of_atoms": 0.185, "formation_energy_eV_per_atom": -0.301, "structure_is_by_analogy": true}], "energy_above_that_mixture_meV_per_atom": 91}, "structure": {"cell": {"a": 12.674, "b": 4.149, "c": 5.218, "beta": 112.21}, "sites": [["V", "2a", 0, 0, 0], ["V", "4i", 0.1117, 0, 0.6522], ["V", "4i", 0.4327, 0, 0.6479], ["Zn", "4i", 0.2182, 0, 0.3032], ["Ga", "4i", 0.3566, 0, 0.0415]], "relaxed_in": "r²SCAN", "before_relaxation": {"source": "a calculated one from the Alexandria database", "space_group": "C2/m", "cell": {"a": 12.746, "b": 4.148, "c": 5.183, "beta": 112.48}, "sites": [["V", "2a", 0, 0, 0], ["V", "4i", 0.1015, 0, 0.6397], ["V", "4i", 0.4371, 0, 0.6508], ["Zn", "4i", 0.2193, 0, 0.3121], ["Ga", "4i", 0.3515, 0, 0.0342]]}}, "run_times": {"relaxation_and_ground_state": ["The learned potential PET-OMat, first guess at the structure, which DFT may not use (9 atoms): 18 s on 4 vCPUs (Intel Xeon).", "r²SCAN single point (9 atoms, 72 k-points, spin-polarised): 67 s on 4 vCPUs (AMD EPYC).", "r²SCAN relaxation, 5 runs (spin-polarised): from 23 s (9 atoms, 315 k-points, 7 steps) to 31 s (9 atoms, 315 k-points, 9 steps) on 16 vCPUs (AMD EPYC), summing to 2.4 min.", "r²SCAN single point, 40 runs: from 9 s (9 atoms, 384 k-points, spin-polarised, light settings) to 86 s (18 atoms, 200 k-points, spin-polarised, light settings) on 16 vCPUs, summing to 16 min.", "r²SCAN single point, 5 runs (9 atoms): from 11 s (384 k-points, light settings) to 28 s (72 k-points, spin-polarised) on 4 vCPUs (AMD EPYC), summing to 96 s.", "r²SCAN single point with band energies (18 atoms, 384 k-points, bands at 282 k-points, spin-polarised): 70 s on 16 vCPUs (AMD EPYC).", "Together these used 5.3 vCPU-hours."]}}